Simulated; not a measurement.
{"formula": "La3AgSiS7", "space_group": "P6_3", "property": "point defect", "of": {"defect": "Si on S's site", "site": ["S", "6c", 0.0868, 0.2637, 0.5243]}, "method": {"name": "HSE06 supercell at one k-point, with the atoms held where r²SCAN left them after a search in PBEsol, and corrected for its size", "program": "VASP 6.6.1, with our DFT code for the band gap and the permittivities, and pydefect 0.10.1 for the correction"}, "notes": ["Only the nearest neighbours are listed, so longer bonds may be left out.", "The remaining notes are on the crystal's structure and ground state.", "r²SCAN puts Cu's and Ag's filled d levels too high, so such a compound's gap is typically 0.6 to 1.1 eV too narrow, and can close."], "caution": "Some of these results are doubtful; see the notes after them.", "values": {"host_band_gap_eV": 2.8, "stable_charges": [3, 2, 0, -1, -2], "transition_levels": [{"charges": "+3/+2", "above_valence_band_eV": 0.54, "below_conduction_band_eV": 2.26}, {"charges": "+2/0", "above_valence_band_eV": 1.58, "below_conduction_band_eV": 1.22}, {"charges": "0/-1", "above_valence_band_eV": 2.17, "below_conduction_band_eV": 0.63}, {"charges": "-1/-2", "above_valence_band_eV": 2.38, "below_conduction_band_eV": 0.42}]}, "structure": {"cell": {"a": 10.497, "c": 5.817}, "sites": [["Ag", "2a", 0, 0, 0], ["La", "6c", 0.121, 0.3596, 0.0363], ["Si", "2b", "1/3", "2/3", 0.6251], ["S", "2b", "1/3", "2/3", 0.2638], ["S", "6c", 0.0868, 0.2637, 0.5243], ["S", "6c", 0.1194, 0.5935, 0.7659]], "relaxed_in": "r²SCAN", "starting_structure": "a measured one from the Crystallography Open Database"}, "ground_state": {"method": "r²SCAN", "program": "our DFT code", "energy_above_hull_meV_per_atom": 0, "magnetic_order": "none"}, "notes_on_the_results": {"notes": ["Charges from +4 to −2 were calculated, in a supercell of 48 atoms whose images lie 10.5 Å apart. There, at one mean-value k-point, away from Γ, VASP relaxed 23 defect structures with PBEsol, and then, with r²SCAN, the best at each charge that the defect held. A relaxation stops, often at its first step in the second functional, once it is predicted to gain under 4 meV more in the first or 8 meV in the second, and that gain is counted. One that runs out of steps may have up to 50 meV left. The size correction (after Kumagai and Oba) uses a static permittivity of 14.9 to 15.6 by axis. Of three sites it is on the one that is lowest at a charge of −2, by 0.01 and 0.13 eV in PBEsol. Its other charges were started only there, and on another site its levels may differ.", "VASP then ran HSE06 on seven of the defect's structures and on the perfect cell, with the atoms held. Those are the states that were stable in r²SCAN or might become so, and the hybrid hasn't tested any other charge. The valence-band top is the perfect cell's highest level, moved by r²SCAN's step from its k-point to the true top, and the gap of 2.8 eV is HSE06's by our DFT code.", "As the Fermi level rises through the gap, the defect's charge goes from +3 to +2, then 0, then −1, then −2. (+3/+2) lies 0.54 eV above the valence-band top and 2.26 eV below the conduction-band bottom. (+2/0) lies 1.58 eV above the valence-band top and 1.22 eV below the conduction-band bottom. It takes more than one electron at once (negative U), and there the charge +1 lies 0.11 eV higher. (0/−1) lies 2.17 eV above the valence-band top and 0.63 eV below the conduction-band bottom. (−1/−2) lies 2.38 eV above the valence-band top and 0.42 eV below the conduction-band bottom.", "Counting from the valence-band top, the study from r²SCAN's energies, in the same gap, has (+3/+2) at 0.60 eV; (+2/0) at 1.54 eV; (0/−1) at 2.01 eV; (−1/−2) at 2.38 eV.", "At a charge of −2, it has 1 Ag at 2.44 Å and 4 La at 2.93 to 3.03 Å, where S had 1 Ag at 2.45 Å and 4 La at 2.97 to 3.11 Å. At a charge of −1, with one unpaired electron and 44% of the atoms' spin on one Si, it has 1 Ag at 2.44 Å and 4 La at 2.98 to 3.08 Å, where S had 1 Ag at 2.45 Å and 4 La at 2.97 to 3.11 Å. At a charge of 0, it has 1 S at 2.33 Å, 1 Ag at 2.49 Å and 4 La at 3.05 to 3.20 Å, where S had 1 Ag at 2.45 Å and 4 La at 2.97 to 3.11 Å, and lies 0.4 Å off the site, and one S atom has moved 0.8 Å towards the defect's site. At a charge of +2, it has 2 S at 2.29 to 2.36 Å, 1 Ag at 2.47 Å and 2 La at 2.85 to 3.07 Å, where S had 1 Ag at 2.45 Å and 4 La at 2.97 to 3.11 Å (of which 2 La are now 3.52 to 4.04 Å away), and lies 1.1 Å off the site. At a charge of +3, with one unpaired electron and 57% of the atoms' spin on one Si and one La, it has 2 S at 2.21 to 2.30 Å, 1 Ag at 2.48 Å and 2 La at 2.94 to 3.04 Å, where S had 1 Ag at 2.45 Å and 4 La at 2.97 to 3.11 Å (of which 2 La are now 3.76 to 4.15 Å away), and lies 1.2 Å off the site.", "Much of the conduction-band bottom lies on La, whose 4f levels r²SCAN misplaces, so the defect's levels are less sure than usual.", "The charge −1 is stable by only 0.10 eV, which is within this method's error, so it may not be stable at all. HSE06 often makes so wide a gap too narrow, by a few tenths of an eV or, in the widest, by over 2 eV, so levels may lie further from one edge or both than is given, and one just inside the true gap may be missed."], "on_the_method": {"known_error": "This sort of defect wasn't checked systematically, but donors' levels deeper than 0.1 eV were 0.3 eV from measured ones on average, and anion vacancies' 0.5 eV."}}, "run_times": {"this_property": ["Our DFT code, r²SCAN single point (24 atoms, 36 k-points): 22 s on 4 vCPUs (AMD EPYC).", "Our DFT code, HSE06 single point with band energies (24 atoms, 36 k-points, bands at 2 k-points): 3.0 min on 32 vCPUs (AMD EPYC).", "Our DFT code, r²SCAN single point with band energies (24 atoms, 45 k-points, bands at 4 k-points): 31 s on 4 vCPUs (AMD EPYC).", "Our DFT code, r²SCAN DFPT Γ-point phonons, permittivity and Born charges with their ground state (24 atoms, 45 k-points, further k-points of its own for the field's response): 2.6 min on 16 vCPUs (AMD EPYC).", "pydefect, finite-size charge corrections, 32 runs: 2 to 3 s each on 4 vCPUs, summing to 73 s.", "Its runs, timed or not, include those on the perfect crystal, and the semilocal search for the defect's structures."]}}